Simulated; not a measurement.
{"film": "amorphous In–Ga–Zn oxide (In:Ga:Zn = 2:1:3)", "defect": "an oxygen vacancy", "method": "Plane-wave PAW DFT in VASP 6.6.1, with the potentials In_d, Ga_d_GW, Zn, O and H, at 450 eV, in a periodic amorphous cell of about 72 metal atoms, made self-consistent at the one k-point (¼, ¼, ¼). Each run begins with a rough one in PBEsol, which in a charged cell gives a BRMIX warning, as it starts from neutral atoms. Every run is a single point at a structure that r²SCAN relaxed in our DFT code, in a cell that a learned potential had quenched. A defect's structure is a minimum from a search about one site. It needn't be the lowest there, nor its charge the stable one. The cell has one defect for about 100 O, and a uniform background cancels any charge. Its O are matched to the perfect film's by the least movement, which also names any vacant site, and a distance from the defect is from the nearest of that site and its H. r²SCAN and LAK are meta-GGAs, and HSE06 is a screened hybrid. A shift is a core electron's binding energy, as XPS sees it, less its element's mean in the perfect cell. An initial-state shift has no hole, and is that of the depth of r²SCAN's 1s level, for the metals too. A shift with the hole comes from the cost in total energy of taking an electron from one atom's O 1s, In 3d, Ga 2p or Zn 2p shell and out of the cell, while the valence electrons relax, without spin, and the atoms and the other core electrons are held. That cost less the 1s level's depth is set against its mean over eight O, or two atoms of that metal, drawn at random from the perfect cell, and the difference is added to the initial-state shift. A defect's cell is aligned with the perfect one on the levels of the half of the atoms that lie furthest from the defect. The atoms described are any hydroxyl's O, the nearest metal to any H on metal and, where electrons are trapped, the nearby metal or pair of metals whose spheres gain most s electrons in r²SCAN. Beside an H, those must also match the metals that hold the electrons in our DFT code. If that leaves no O or no metal, the most changed one is added, which is that within 4 Å whose 1s level the defect moves most, up or down. In, Ga and Zn count as bonded to O within 2.65, 2.35 and 2.5 Å, and to H within 2.45, 2.2 and 2.25, and H to O within 1.3.", "film's_making": "The film is modelled by 7 cubic, periodic and stoichiometric cells of 162 atoms, with no surface and no hydrogen of their own. A learned potential cooled each from a melt, at 10 K/ps from 1,900 to 700 K, at no pressure. 3 more of this film's cells were dropped for beginning to crystallise. r²SCAN relaxed the cells to zero pressure, though a cube keeps a shear stress of about 1 GPa, and aged them: it put a vacancy (neutral, and +2) or a proton at each O, or a hydride beside each metal atom, relaxed, undid that and relaxed again, and kept any form that was over 0.04 eV lower with no O–O or metal–metal bond. A wider search can still find lower ones. A sputtered or ALD film isn't made so, and its structure may differ.", "known_errors": "An initial-state shift can have the wrong sign beside a defect: in our first 450 or so defects, r²SCAN's hole added 0.4 to 1.0 eV at a hydroxyl, and took 0.3 to 1.0 eV from a metal with trapped electrons, 0.2 ± 0.1 from a hydride's metal and 0.1 ± 0.2 from an O beside a vacancy. Beside a charged defect that was alone, with no free carriers, the shifts would be roughly 0.2 eV higher for each positive charge and lower for each negative one, which can be 100% of them, and that isn't added. The few drawn atoms leave the zero of the shifts with a hole unsure by about 0.04 eV, or 8% of a shift of 0.5 eV. In five defects' cells, a cutoff of 600 eV or four k-points moved r²SCAN's shifts by at most 0.01 eV, or 2% of their mean size. Between gases, such shifts were within about 5% of those of PySCF with all electrons, though each metal had only two or three gases. No larger cell was tried, and no second code has repeated a film.", "lab_check": "Against hydroxyls' measured O 1s shifts in eight crystalline hydroxides and oxyhydroxides, r²SCAN's were 14% (0.16 eV) off on average, mostly too small, which passes our bar of 25%. LAK's and HSE06's were 12% off. In amorphous InGaZnO₄, ZnGa₂O₄ and ZnAl₂O₄, seven separations of O 1s from a metal's line, less the same in that metal's own oxide, were 92% (0.23 eV) off in r²SCAN, which misses that bar, though the sources themselves scatter by 0.1 to 0.3 eV. The shifts of metal–metal bonds in GaSe and InSe had the right sign and were 33% too small, but are too few for a test. No shift at a vacancy or a hydride was checked.", "series": "XPS shifts: oxygen vacancies in amorphous In–Ga–Zn oxide (In:Ga:Zn = 2:1:3)", "cell": {"name": "cell 6, site 121", "atoms_with_no_defect": "In24 Ga12 Zn36 O90", "side_Å": 12.56, "film's_density_g/cm³": 6.06}, "charge": "0", "metals_about_the_vacant_site_in_the_perfect_film": "In2Zn", "atoms_within_4_Å_of_the_defect_or_described_below,_by_their_numbers_in_this_cell,_xyz_in_Å": "the vacant site: 0.00 0.00 0.00; Zn 47: -0.81 -0.67 0.71; In 12: 1.12 -1.50 -0.85; O 86: -1.07 1.37 1.18; In 1: -0.48 1.86 -1.03; O 96: 1.45 2.33 -0.31; O 103: -1.14 0.30 -2.51; O 113: -2.67 -0.87 -0.06; Ga 27: -0.01 0.94 2.75; O 89: -0.77 -0.91 2.68; O 104: 2.90 -0.55 0.14; O 138: 1.69 -0.22 -2.50; Ga 31: -2.08 -1.19 -1.85; O 85: 1.22 -2.82 0.96; Zn 70: 2.80 1.18 -1.18; O 151: -0.97 -2.69 -1.86; Zn 69: 1.42 -1.76 2.62; O 156: 1.70 0.15 3.04; O 125: -2.49 2.37 -0.95; In 21: -3.35 1.24 0.56; Zn 41: 3.31 0.28 1.90; Ga 30: 1.97 3.04 1.31; O 77: 0.61 2.87 2.56", "about_this_form": ["In r²SCAN this form's highest filled level lies 0.3 to 0.7 eV under the conduction edge. ", "The perfect film here is a lower form of the cell, to which the search for this defect led, though the drawn atoms are the first form's."], "atoms": [{"line": "O 1s of atom 86", "is": "the most changed O within 4 Å", "neighbours_(and_how_many_O_each_metal_has)": "Ga at 1.95 Å (5 O), Zn at 2.11 Å (3 O), In at 2.34 Å (5 O), In at 2.36 Å (6 O), In at 2.46 Å (5 O)", "from_the_defect_Å": 2.1, "in_the_perfect_film": "Ga at 1.91 Å (5 O), Zn at 2.07 Å (4 O), Zn at 2.08 Å (5 O), In at 2.31 Å (6 O), In at 2.43 Å (6 O)", "moved_from_there_Å": 1.22, "initial-state_shift_in_r²SCAN_eV": 0.45, "of_which_the_change_from_the_perfect_film_eV": 0.55, "shift_with_the_hole_eV": {"r²SCAN": 0.12, "LAK": 0.11, "HSE06": 0.13}}, {"line": "In 3d of atom 12", "is": "a metal with a share of the trapped electrons", "neighbours": "O at 2.16, 2.17, 2.25, 2.26 and 2.61 Å; nearest metal Zn at 2.62 Å", "from_the_defect_Å": 2.06, "in_the_perfect_film": "O at 2.11, 2.13, 2.16, 2.18, 2.27 and 2.38 Å; nearest metal Ga at 2.95 Å", "moved_from_there_Å": 0.09, "s_electrons_gained_in_r²SCAN": 0.12, "initial-state_shift_in_r²SCAN_eV": -0.01, "of_which_the_change_from_the_perfect_film_eV": 0.21, "shift_with_the_hole_eV": {"r²SCAN": -0.57, "LAK": -0.61, "HSE06": -0.7}}, {"line": "Zn 2p of atom 47", "is": "a metal with a share of the trapped electrons", "neighbours": "O at 1.98, 2.02 and 2.11 Å; nearest metal In at 2.62 Å", "from_the_defect_Å": 1.27, "in_the_perfect_film": "O at 1.91, 1.93, 1.95 and 2.07 Å; nearest metal Ga at 2.65 Å", "moved_from_there_Å": 0.75, "s_electrons_gained_in_r²SCAN": 0.08, "initial-state_shift_in_r²SCAN_eV": 1.06, "of_which_the_change_from_the_perfect_film_eV": 0.57, "shift_with_the_hole_eV": {"r²SCAN": 0.17, "LAK": 0.08, "HSE06": 0.09}}], "other_atoms_within_4_Å": {"columns": "the atom (and its neighbours), its distance from the defect in Å, its initial-state shift in r²SCAN, and the change in that from the perfect film, in eV", "rows": ["In 1 (5 O) 2.18 0.76 0.42", "O 96 (InGaZn2) 2.76 0.47 0.10", "O 103 (In2GaZn) 2.77 0.74 0.13", "O 113 (InGaZn2) 2.81 0.83 -0.01", "Ga 27 (5 O) 2.91 0.34 -0.02", "O 89 (InGaZn2, was In2GaZn2) 2.93 0.10 -0.10", "O 104 (InGaZn2) 2.95 -0.48 -0.03", "O 138 (In2Zn2) 3.03 -0.13 -0.05", "Ga 31 (4 O) 3.03 0.24 -0.04", "O 85 (InGaZn2) 3.22 -0.07 -0.16", "Zn 70 (5 O) 3.26 -0.02 -0.04", "O 151 (InGaZn2) 3.41 0.37 -0.20", "Zn 69 (5 O) 3.46 -0.24 0.05", "O 156 (GaZn3) 3.48 0.50 -0.07", "O 125 (In2Zn, was In3Zn) 3.57 -0.25 -0.21", "In 21 (6 O) 3.61 0.27 0.02", "Zn 41 (4 O) 3.82 -0.12 -0.01", "Ga 30 (4 O) 3.85 -0.04 0.09", "O 77 (InGa3, was InGa2) 3.89 0.70 0.23"]}, "initial-state_shifts_in_r²SCAN_of_the_cell's_89_O": {"mean_change_from_the_perfect_film_of_the_12_within_4_Å_eV": 0.02, "greatest_eV": {"here": 0.88, "at_the_same_sites_in_the_perfect_film": 0.94}, "number_over_+0.8_eV": {"here": 2, "at_the_same_sites_in_the_perfect_film": 3}}, "mean_seconds_for_one_hole_on_16_vCPUs,_with_the_last_two_starting_from_r²SCAN's_orbitals": {"the start in PBEsol": 220, "r²SCAN": 344, "LAK": 426, "HSE06": 2585}, "run_times": ["r²SCAN ground state, with core levels and field gradients, in VASP, 2 runs (161 to 162 atoms): 656 to 845 s each on 16 vCPUs (AMD EPYC).", "single points with a core hole in r²SCAN, then LAK, then HSE06, in VASP, 3 runs (161 atoms): 3,365 to 3,938 s each on 16 vCPUs (AMD EPYC, Intel Xeon).", "LAK ground state, with core levels and field gradients, in VASP (161 atoms): 792 s on 16 vCPUs (AMD EPYC).", "HSE06 ground state, with core levels and field gradients, in VASP (161 atoms): 2,710 s on 16 vCPUs (Intel Xeon)."]}